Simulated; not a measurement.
{"material": "amorphous Al₆₁Si₂₅Ti₁₄ oxide", "nominal_atomic_percent": {"Al": 22.63, "O": 62.89, "Si": 9.28, "Ti": 5.19}, "how_its_cells_were_made": "The learned potential PET-MAD-S 1.6 cooled 6 melts of about 97 atoms (starting temperature 3300 to 4200 K) at 72 to 92 K/ps, with its pressure corrected to DFT's, to 45% of their starting temperature, and then to 300 K in a few ps. VASP, in r²SCAN+rVV10 without spin, then relaxed each glass's atoms and volume at 0 K. Springs kept the hot anions from pairing. So fast a quench leaves more disorder than a real glass has, and the composition may really crystallise or unmix.", "cell": "Number 2 of 6. One cell's values scatter about the glass's.", "atoms_in_the_cell": {"Al": 22, "O": 61, "Si": 9, "Ti": 5}, "structure": {"method": "A learned potential's quench, last relaxed in r²SCAN+rVV10 by our DFT code.", "cubic_cell_side_angstrom": 10.479, "positions_angstrom": {"Al": [[5.89, 9.77, 5.49], [9.17, 10.2, 5.0], [4.57, 0.3, 7.86], [8.2, 7.41, 2.18], [6.56, 0.97, 3.24], [1.87, 1.15, 1.3], [1.39, 3.92, 0.16], [3.46, 2.58, 8.51], [8.07, 4.41, 6.52], [6.14, 3.43, 5.1], [0.94, 8.42, 5.24], [4.25, 0.59, 0.41], [3.92, 5.75, 9.29], [8.66, 3.47, 9.48], [0.18, 0.24, 7.4], [4.66, 4.9, 6.8], [0.48, 9.2, 2.08], [2.1, 6.8, 0.97], [0.49, 3.56, 7.97], [7.57, 1.33, 7.05], [3.96, 1.83, 5.24], [8.15, 9.95, 1.42]], "O": [[9.82, 1.25, 4.06], [6.1, 0.32, 6.97], [6.9, 8.66, 1.65], [0.29, 0.39, 1.62], [6.95, 4.4, 3.92], [2.96, 6.64, 2.46], [3.64, 4.12, 2.86], [1.34, 8.39, 0.78], [2.48, 0.24, 10.31], [5.37, 8.24, 6.07], [7.77, 1.87, 8.72], [7.54, 2.72, 5.99], [9.51, 6.35, 3.0], [5.47, 6.01, 10.05], [4.53, 9.25, 0.31], [5.56, 0.34, 1.85], [3.16, 4.55, 0.28], [5.57, 3.81, 1.07], [3.59, 1.53, 7.05], [8.01, 1.01, 2.26], [3.57, 2.11, 1.13], [8.99, 2.16, 0.27], [9.15, 3.87, 7.79], [6.38, 4.86, 6.56], [2.37, 1.79, 4.48], [9.23, 3.77, 2.25], [6.71, 6.03, 1.91], [3.83, 9.15, 8.02], [0.96, 5.49, 1.06], [7.49, 7.12, 3.96], [8.88, 0.23, 6.69], [4.44, 3.55, 5.67], [4.31, 10.48, 4.96], [0.52, 3.89, 4.78], [4.98, 6.09, 4.04], [8.16, 10.1, 10.2], [2.79, 7.02, 9.81], [2.87, 0.08, 2.41], [0.51, 6.63, 5.14], [1.28, 4.86, 7.08], [9.48, 8.39, 4.96], [10.22, 0.86, 8.97], [4.17, 4.19, 8.35], [2.72, 8.27, 5.72], [4.62, 1.33, 9.3], [5.56, 2.02, 4.17], [8.89, 6.83, 0.63], [7.76, 4.61, 10.42], [4.64, 8.62, 3.0], [1.04, 2.71, 1.42], [8.82, 5.68, 5.69], [4.01, 6.49, 7.43], [9.25, 8.9, 2.28], [2.71, 5.43, 4.93], [0.6, 2.04, 6.89], [7.25, 10.27, 4.47], [1.85, 3.01, 9.09], [1.12, 9.3, 8.31], [1.38, 8.82, 3.56], [0.59, 10.13, 5.75], [10.27, 4.22, 9.88]], "Si": [[4.0, 3.64, 1.37], [9.24, 6.76, 4.59], [8.81, 0.95, 9.66], [6.37, 5.14, 0.54], [6.5, 5.86, 3.57], [3.51, 5.6, 3.53], [1.21, 5.18, 5.51], [5.37, 9.16, 1.67], [3.95, 8.01, 6.78]], "Ti": [[9.67, 2.1, 2.11], [0.73, 2.08, 5.05], [2.27, 9.0, 9.57], [9.6, 5.32, 1.12], [3.2, 9.5, 3.75]]}}, "density": {"method": "The volume that VASP's r²SCAN+rVV10 gave after the learned potential's quench.", "known_error": "It was 4% from the measured density (root mean square) in 45 oxide glasses and dense films.", "g_per_cm3": 2.98}, "thermal_conductivity": {"method": "Calculated by the harmonic theory of Allen and Feldman, in r²SCAN+rVV10 without spin, by our plane-wave PAW DFT code. That relaxed the cell's atoms again at its volume, to 0.003 eV/Å, and found its force constants by perturbation theory, at 500 eV and Γ. They were interpolated to 4×4×4 wavevectors, with the long-ranged forces of the Born charges. A mode's diffusivity sums its couplings to the others by the heat flux, and we gave that sum's delta function a Gaussian's standard deviation of 1.5 meV, which is four spacings of the lower half of the modes. The modes have Bose–Einstein statistics, and the structure is frozen at every temperature. Anharmonicity, the long free paths of sound waves, any electrons' heat and a film's interfaces are left out.", "known_error": "It usually reads low, and it failed its check on films. For about 55 bulk oxide glasses at room temperature, it gave a median 0.8 of the measured value, and 0.65 to 1.1 for eight in ten. About a quarter of those were measured as diffusivities, which we multiplied by our own heat capacities. For 19 oxide and nitride films the median was 0.8 too, but that range was 0.5 to 1.6, and it predicted the changes between one laboratory's films no better than assuming none. In–Zn and In–Ga–Zn oxides read 0.45 to 0.75, and no oxide of Hf or Zr could be checked. Other temperatures are nearly unchecked, and the cold values can be much lower still, as Si₃N₄'s was at 100 K.", "at_300_k_w_per_m_k": 1.18, "along_x_y_and_z_at_300_k_w_per_m_k": [1.26, 1.17, 1.12], "by_temperature_w_per_m_k": {"100 K": 0.492, "150 K": 0.747, "200 K": 0.938, "250 K": 1.08, "300 K": 1.18, "400 K": 1.32, "500 K": 1.4, "600 K": 1.45}}, "dielectric_response": {"method": "Perturbation theory in r²SCAN+rVV10 by our DFT code, on a shifted 2×2×2 mesh, with the ions' part from the harmonic modes at Γ. One soft mode can dominate that part in a cell.", "known_error": "These weren't themselves checked against measurements. In 356 oxide cells both constants were a median 2% above those of a method in VASP, whose static constant erred by about 25% against measured oxides. That one was 1.6 to 1.8 times too high for five of nine films with much La or Zr, and only 0.4 to 0.6 of the four highest measured constants, those of Nb₂O₅, SrTa₂O₆, LaLuO₃ and a bismuth borate.", "electronic_dielectric_constant": 2.88, "static_dielectric_constant": 8.12, "mean_born_charges_e": {"Al": 2.84, "O": -1.83, "Si": 3.29, "Ti": 3.97}}, "run_times": ["r²SCAN+rVV10 relaxation, perturbation theory with a field and Allen–Feldman sums in our DFT code (97 atoms): 345 s on 16 vCPUs (AMD EPYC)."]}